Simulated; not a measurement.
{"material": "amorphous SiO₂/largely crystalline HfO₂ with an oxide layer of 75% Zr and 25% P", "family": "dipole layers between amorphous silica and largely crystalline hafnia", "design": {"dopant": "P", "codopant": "Zr", "share": 75}, "added_cations_1e14_per_cm2": {"P": 1.81, "Zr": 5.44}, "method": "Learned potentials made this structure. NEP89 quenched the two films, and PET-MAD relaxed them, and then, with every mass set to 25 u, melted the middle of the stack at 5000 K, held it at 3200 K for 4.5 ps, cooled it to 1400 K in 9 ps and then to 100 K, and relaxed it. r²SCAN at 500 eV (PAW, Γ point, dipole correction) then relaxed it for up to 12 steps, towards 0.12 eV/Å. Atoms tagged 0 stayed where the potentials put them, and those tagged 2 moved as one body. The undoped stacks' and crystalline oxides' values were calculated beforehand in the DFT code, with the same PAW files. A threshold shift is the vacuum step of a blank, which is the same stack with a layer of HfO₂, less this stack's. In trials with P alone, no chain of bonds joined the silica to the hafnia in 3 of 16 cells. The shift of such a cell is that of two separate faces with the oxide between them, and not of a bonded gate stack.", "check_against_measurements": "This method missed its check: for six elements, differences between mean shifts were 0.32 V off, where 0.25 was allowed and predicting no change gives 0.44. That supports a large change's direction, and not its size. The other quantities are unchecked. No measured shift was compared for P. No measured shift was compared for Zr.", "limits": "There is no silicon channel, gate metal or fixed charge, and the layer was put at the interface by hand. The potentials have no explicit long-range electrostatics. PET-MAD's energies favour large dipoles more than r²SCAN's do, so it probably exaggerates differences between layers. The slab's free faces can set its gap. The melt's height is fixed by an assumed volume for each oxide, which the added thickness mostly repeats.", "note": "This is one small glass. Its step scatters from glass to glass by 0.6 to 1.2 V, depending on the layer, so only the mean of many is a prediction. A state's shares are as the DFT code divides it among the atoms, and another division would give other shares.", "zero_of_the_shifts": "The blank only adds HfO₂ to HfO₂, which should shift nothing, yet its vacuum step lies 0.26 ± 0.05 V from that of the stack with no layer, for an unknown cause. So the zero of these shifts is unsure by about that much, and those from the blank were mostly more negative than the measured ones. This layer's mean shift is negative from the blank and positive from the stack with no layer, so the calculation doesn't show which way it moves a threshold.", "threshold_shift_of_all_cells_V": {"mean": -0.114, "standard_error": 0.075, "cells": 125, "mean_from_the_stack_with_no_layer": 0.138}, "r2SCAN": {"vacuum_step_hafnia_less_silica_eV": -1.797, "slab_gap_eV": 4.242, "highest_filled_state_shares": {"O": 0.94, "Si": 0.0, "Hf": 0.06, "Zr": 0.0, "P": 0.0}, "lowest_empty_state_shares": {"O": 0.39, "Si": 0.0, "Hf": 0.61, "Zr": 0.0, "P": 0.0}, "threshold_shift_V": -0.109, "largest_force_left_eV_per_angstrom": 0.119, "dopants": {"P": {"effective_coordination_number": 3.95, "oxygen_bond_angstrom": 1.536, "share_of_its_oxygens_on_Si": 0.12, "share_of_its_oxygens_on_Hf": 0.38}, "Zr": {"effective_coordination_number": 4.76, "oxygen_bond_angstrom": 2.043, "share_of_its_oxygens_on_Si": 0.45, "share_of_its_oxygens_on_Hf": 0.23}}, "Si_O_Si_bridges": 42, "oxygens_on_one_Si": 12, "O_O_bonds": 0}, "structure_from_the_learned_potentials": {"cell_angstrom": [10.5, 10.5, 30.0], "elements": "O O O O O Si O Si O O O O Si O Si O Si O Si O O O O Si O Si Si Si O Si O O O Si O Si Si O Si Si O O Si O O Si O Si O O O O O O O Si Si O O O O Si O O O O O O Si O O Si O Hf O O O O Hf Hf O O Hf O O Hf O O Hf O Hf O O O O O Hf O Hf O O O O O O O Hf O O O Hf Hf Hf O O Hf O Hf Hf O O O Hf Hf Hf O O O O O O Hf Hf Hf O O Hf O O O O O O Hf O Zr O O Zr O O O O Zr O Zr O O Zr O O Zr P O O O O O P", "tags": "0001011101010110011000000001011011100000001011011100110001011111101111011222212112112211212122221211222212212112211212122211112221121112111112121111111111111111111111111", "positions_angstrom": [[1.98, 3.914, 8.136], [7.871, 2.614, 8.254], [5.545, 5.747, 6.758], [5.242, 8.214, 10.632], [4.013, 0.08, 6.178], [1.171, 1.164, 12.51], [3.357, 4.287, 10.747], [2.515, 6.877, 13.501], [9.98, 6.447, 5.376], [6.807, 3.485, 15.828], [4.756, 4.007, 8.526], [3.489, 7.88, 12.616], [0.583, 4.335, 8.866], [7.315, 9.638, 9.76], [3.677, 8.134, 11.03], [0.914, 9.46, 9.116], [7.845, 2.907, 6.639], [1.43, 10.156, 13.074], [2.048, 10.494, 9.753], [8.814, 4.104, 6.118], [8.344, 1.584, 5.804], [6.611, 7.559, 8.435], [1.002, 4.284, 5.722], [5.262, 9.753, 6.794], [1.362, 9.98, 6.602], [8.335, 0.04, 6.326], [10.143, 5.045, 6.217], [8.176, 4.348, 15.981], [5.351, 8.254, 6.17], [7.29, 4.497, 11.445], [8.246, 5.251, 17.304], [2.798, 0.661, 8.43], [9.501, 3.338, 15.971], [8.006, 0.013, 10.924], [1.475, 1.078, 10.886], [9.176, 7.733, 6.015], [5.084, 4.227, 6.956], [10.095, 8.07, 7.311], [2.203, 3.553, 6.548], [0.196, 9.522, 7.667], [6.27, 3.27, 6.388], [4.989, 9.603, 8.381], [5.995, 1.956, 12.074], [9.394, 0.018, 7.581], [8.762, 1.304, 10.336], [4.785, 3.87, 10.127], [2.123, 1.965, 6.243], [2.316, 5.503, 10.921], [3.464, 7.194, 19.179], [5.922, 4.89, 10.672], [6.756, 10.362, 6.665], [8.835, 9.25, 5.397], [2.944, 6.873, 10.292], [2.261, 2.177, 13.35], [10.26, 2.956, 9.038], [2.582, 0.539, 6.83], [6.294, 7.138, 6.888], [3.044, 9.545, 10.582], [7.734, 7.048, 6.207], [1.953, 5.753, 12.476], [8.404, 3.998, 10.4], [7.65, 6.316, 13.732], [7.83, 5.784, 12.204], [0.243, 7.876, 18.949], [9.099, 9.638, 11.711], [10.331, 5.324, 7.819], [5.169, 2.389, 10.718], [0.914, 5.111, 10.226], [8.786, 2.685, 9.554], [6.804, 0.579, 11.84], [3.7, 4.014, 6.14], [6.032, 8.77, 9.339], [7.119, 2.377, 18.952], [1.822, 7.339, 23.096], [5.32, 0.656, 24.624], [0.072, 0.97, 22.797], [5.318, 3.463, 24.562], [0.396, 5.806, 17.571], [8.823, 2.089, 23.091], [5.445, 1.11, 18.972], [6.446, 8.588, 15.874], [1.82, 0.656, 24.619], [3.396, 3.341, 20.279], [7.336, 10.303, 18.777], [5.323, 8.716, 24.57], [5.323, 7.34, 23.1], [5.087, 9.946, 20.029], [1.979, 9.993, 20.431], [3.573, 10.005, 24.195], [1.756, 2.281, 20.972], [0.073, 10.007, 24.193], [7.104, 7.688, 18.86], [3.571, 0.971, 22.804], [8.822, 5.904, 24.621], [5.317, 5.903, 24.624], [7.076, 8.748, 22.619], [0.723, 3.948, 17.213], [0.071, 6.223, 22.802], [8.905, 1.244, 19.067], [5.439, 7.591, 20.948], [1.82, 5.903, 24.617], [3.571, 6.223, 22.801], [1.818, 3.463, 24.556], [7.071, 6.224, 22.808], [1.664, 3.628, 15.408], [3.565, 3.493, 22.606], [0.069, 4.752, 24.186], [5.325, 2.246, 20.932], [0.071, 8.743, 22.616], [10.156, 5.429, 19.955], [0.259, 3.604, 20.557], [3.568, 4.753, 24.188], [5.32, 2.089, 23.095], [8.845, 2.647, 20.869], [5.172, 6.295, 17.238], [7.073, 10.006, 24.2], [5.013, 4.627, 20.035], [1.82, 2.088, 23.088], [7.211, 8.958, 20.43], [1.825, 8.714, 24.565], [8.82, 3.465, 24.56], [0.066, 3.494, 22.603], [1.645, 6.134, 19.358], [5.492, 6.39, 19.161], [0.184, 9.19, 20.634], [8.949, 10.364, 20.675], [7.07, 3.497, 22.609], [7.072, 0.974, 22.81], [8.823, 8.715, 24.573], [1.681, 7.538, 21.01], [10.34, 2.768, 18.685], [7.07, 4.754, 24.193], [6.887, 3.625, 20.512], [3.494, 8.749, 20.534], [8.837, 7.748, 20.846], [8.826, 0.657, 24.621], [8.838, 6.439, 18.764], [2.224, 4.237, 18.543], [3.786, 2.056, 18.803], [5.72, 0.731, 16.948], [1.981, 4.844, 20.861], [3.58, 8.747, 22.614], [10.453, 10.204, 18.649], [8.823, 7.342, 23.101], [6.116, 6.472, 14.132], [1.914, 9.568, 15.056], [7.486, 0.83, 14.92], [3.673, 9.014, 15.368], [9.426, 1.391, 15.028], [1.162, 8.907, 16.858], [9.94, 9.91, 14.874], [3.289, 6.327, 14.758], [8.99, 0.929, 17.022], [4.942, 7.269, 15.545], [1.396, 1.165, 15.479], [7.426, 9.973, 16.678], [8.549, 7.65, 13.79], [9.126, 8.482, 17.257], [9.972, 8.818, 13.264], [1.222, 7.806, 13.987], [3.681, 2.196, 15.486], [5.739, 1.933, 15.282], [2.289, 2.329, 14.917], [5.144, 1.73, 13.397], [8.396, 5.23, 14.664], [6.999, 3.216, 12.416], [7.396, 5.382, 19.785], [10.242, 1.655, 13.11], [10.483, 8.93, 17.783]]}, "structure_after_r2SCAN": {"cell_angstrom": [10.5, 10.5, 30.0], "elements": "O O O O O Si O Si O O O O Si O Si O Si O Si O O O O Si O Si Si Si O Si O O O Si O Si Si O Si Si O O Si O O Si O Si O O O O O O O Si Si O O O O Si O O O O O O Si O O Si O Hf O O O O Hf Hf O O Hf O O Hf O O Hf O Hf O O O O O Hf O Hf O O O O O O O Hf O O O Hf Hf Hf O O Hf O Hf Hf O O O Hf Hf Hf O O O O O O Hf Hf Hf O O Hf O O O O O O Hf O Zr O O Zr O O O O Zr O Zr O O Zr O O Zr P O O O O O P", "tags": "0001011101010110011000000001011011100000001011011100110001011111101111011222212112112211212122221211222212212112211212122211112221121112111112121111111111111111111111111", "positions_angstrom": [[1.98, 3.914, 8.136], [7.871, 2.614, 8.254], [5.545, 5.747, 6.758], [5.228, 8.202, 10.629], [4.013, 0.08, 6.178], [1.17, 1.149, 12.493], [3.336, 4.282, 10.74], [2.502, 6.86, 13.502], [9.98, 6.447, 5.376], [6.844, 3.468, 15.804], [4.756, 4.007, 8.526], [3.478, 7.863, 12.619], [0.583, 4.335, 8.866], [7.313, 9.624, 9.763], [3.665, 8.124, 11.031], [0.914, 9.46, 9.116], [7.845, 2.907, 6.639], [1.404, 10.14, 13.055], [2.05, 10.489, 9.748], [8.814, 4.104, 6.118], [8.344, 1.584, 5.804], [6.611, 7.559, 8.435], [1.002, 4.284, 5.722], [5.262, 9.753, 6.794], [1.362, 9.98, 6.602], [8.335, 0.04, 6.326], [10.143, 5.045, 6.217], [8.204, 4.345, 15.959], [5.351, 8.254, 6.17], [7.27, 4.489, 11.445], [8.265, 5.241, 17.285], [2.798, 0.661, 8.43], [9.524, 3.332, 15.948], [7.996, 0.017, 10.915], [1.477, 1.077, 10.874], [9.176, 7.733, 6.015], [5.084, 4.227, 6.956], [10.095, 8.07, 7.311], [2.203, 3.553, 6.548], [0.196, 9.522, 7.667], [6.27, 3.27, 6.388], [4.989, 9.603, 8.381], [5.972, 1.952, 12.066], [9.394, 0.018, 7.581], [8.762, 1.298, 10.325], [4.768, 3.871, 10.125], [2.123, 1.965, 6.243], [2.299, 5.498, 10.921], [3.495, 7.151, 19.145], [5.9, 4.887, 10.681], [6.756, 10.362, 6.665], [8.835, 9.25, 5.397], [2.921, 6.87, 10.294], [2.279, 2.143, 13.33], [10.26, 2.956, 9.038], [2.582, 0.539, 6.83], [6.294, 7.138, 6.888], [3.032, 9.536, 10.589], [7.734, 7.048, 6.207], [1.946, 5.736, 12.48], [8.384, 3.982, 10.406], [7.643, 6.303, 13.724], [7.821, 5.776, 12.198], [0.264, 7.829, 18.9], [9.082, 9.659, 11.73], [10.331, 5.324, 7.819], [5.146, 2.387, 10.714], [0.895, 5.114, 10.228], [8.785, 2.683, 9.552], [6.789, 0.586, 11.82], [3.7, 4.014, 6.14], [6.025, 8.764, 9.34], [7.14, 2.333, 18.912], [1.849, 7.279, 23.059], [5.346, 0.596, 24.587], [0.098, 0.91, 22.76], [5.345, 3.403, 24.525], [0.44, 5.75, 17.54], [8.849, 2.029, 23.054], [5.475, 1.057, 18.937], [6.433, 8.565, 15.861], [1.846, 0.596, 24.582], [3.425, 3.279, 20.226], [7.361, 10.257, 18.739], [5.35, 8.656, 24.533], [5.35, 7.28, 23.063], [5.122, 9.887, 20.004], [2.002, 9.932, 20.403], [3.599, 9.945, 24.158], [1.783, 2.233, 20.931], [0.1, 9.947, 24.156], [7.12, 7.641, 18.836], [3.598, 0.911, 22.767], [8.849, 5.844, 24.584], [5.344, 5.843, 24.586], [7.102, 8.688, 22.582], [0.758, 3.903, 17.18], [0.098, 6.163, 22.765], [8.925, 1.205, 19.027], [5.457, 7.529, 20.918], [1.847, 5.843, 24.58], [3.598, 6.163, 22.764], [1.845, 3.403, 24.519], [7.098, 6.164, 22.771], [1.69, 3.625, 15.358], [3.592, 3.433, 22.569], [0.096, 4.692, 24.149], [5.356, 2.18, 20.892], [0.098, 8.683, 22.578], [10.201, 5.384, 19.93], [0.285, 3.556, 20.524], [3.594, 4.693, 24.151], [5.347, 2.029, 23.058], [8.868, 2.584, 20.836], [5.184, 6.257, 17.212], [7.1, 9.946, 24.163], [5.045, 4.56, 19.985], [1.847, 2.028, 23.051], [7.228, 8.911, 20.389], [1.852, 8.654, 24.528], [8.847, 3.405, 24.523], [0.093, 3.434, 22.566], [1.689, 6.08, 19.319], [5.517, 6.333, 19.132], [0.205, 9.135, 20.601], [8.967, 10.307, 20.647], [7.096, 3.437, 22.572], [7.098, 0.914, 22.773], [8.85, 8.655, 24.536], [1.707, 7.481, 20.971], [10.358, 2.732, 18.653], [7.096, 4.694, 24.156], [6.908, 3.566, 20.475], [3.521, 8.696, 20.501], [8.866, 7.687, 20.802], [8.853, 0.597, 24.584], [8.86, 6.395, 18.772], [2.263, 4.175, 18.509], [3.815, 1.988, 18.757], [5.755, 0.709, 16.91], [2.018, 4.79, 20.817], [3.607, 8.687, 22.577], [10.47, 10.16, 18.615], [8.85, 7.282, 23.064], [6.106, 6.42, 14.13], [1.916, 9.556, 15.039], [7.493, 0.809, 14.88], [3.668, 9.001, 15.346], [9.419, 1.4, 14.992], [1.169, 8.874, 16.82], [9.918, 9.91, 14.854], [3.276, 6.3, 14.758], [9.005, 0.91, 16.985], [4.937, 7.24, 15.528], [1.396, 1.163, 15.459], [7.45, 9.944, 16.628], [8.504, 7.663, 13.789], [9.135, 8.46, 17.22], [9.954, 8.797, 13.257], [1.214, 7.79, 13.99], [3.686, 2.172, 15.477], [5.754, 1.926, 15.258], [2.304, 2.315, 14.89], [5.123, 1.692, 13.388], [8.424, 5.233, 14.646], [6.966, 3.214, 12.423], [7.426, 5.328, 19.773], [10.251, 1.665, 13.099], [10.492, 8.89, 17.749]]}, "run_times": ["melt and quench of 2 cells with the learned potential PET-MAD, 64 runs (169 atoms): 2,249 to 5,240 s each on 4 vCPUs (AMD EPYC, Intel Xeon).", "r²SCAN relaxation, 126 runs (169 atoms): 118 to 813 s each on 16 vCPUs (AMD EPYC, Intel Xeon).", "HSE06 single point, 3 runs (169 atoms): 500 to 731 s each on 16 vCPUs (AMD EPYC)."]}